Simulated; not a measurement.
{"formula": "EuTeO4", "space_group": "P2", "property": "Bader charges", "method": {"name": "r²SCAN, with Bader's analysis of the density", "program": "our DFT code", "known_error": "In our tests on over 100 crystals, our DFT code's and VASP's mean charges of an element differed by 0.01 e in the median, and by about 0.3 e at most, in perchlorates, where our DFT code's match a calculation with all the electrons."}, "notes": ["Sites are numbered by element in the order of the structure's list, and are given only where an element's atoms differ by 0.05 e or more.", "A Bader charge is not an oxidation state: in a salt it's usually smaller, and in an alloy it also counts how the atoms share the space.", "Our own script averages the atoms' charges, and gives any maximum of the density on a bond between two like atoms of a non-metal or metalloid to those atoms.", "Electrons between the atoms, as in an electride, count as an atom's unless the density has a maximum there.", "The values leave out spin–orbit coupling.", "The remaining notes are on the crystal's structure and ground state.", "r²SCAN can make the volume of a compound of divalent Eu 5% too small. It also binds trivalent Eu too weakly, by about 0.6 eV for each Eu atom beyond its usual error, in our test against measurement.", "r²SCAN can choose the wrong magnetic order in a metal."], "caution": "The crystal's structure or ground state is in some doubt; see the notes after the results.", "structure": {"cell": {"a": 5.262, "b": 12.783, "c": 5.342, "beta": 90.07}, "sites": [["Eu", "1a", 0, 0, 0], ["Eu", "1b", 0, 0.325, 0.5], ["Eu", "1c", 0.5, 0.4941, 0], ["Eu", "1d", 0.5, 0.821, 0.5], ["Te", "1a", 0, 0.736, 0], ["Te", "1b", 0, 0.5891, 0.5], ["Te", "1c", 0.5, 0.2307, 0], ["Te", "1d", 0.5, 0.084, 0.5], ["O", "2e", 0.1933, 0.4849, 0.3377], ["O", "2e", 0.1994, 0.7035, 0.329], ["O", "2e", 0.2194, 0.8405, 0.8673], ["O", "2e", 0.2341, 0.6093, 0.7714], ["O", "2e", 0.2611, 0.211, 0.2656], ["O", "2e", 0.2805, 0.9792, 0.367], ["O", "2e", 0.3009, 0.1162, 0.8291], ["O", "2e", 0.3117, 0.3352, 0.8319]], "relaxed_in": "r²SCAN", "starting_structure": "a guess, made by putting other elements into another crystal's structure, and relaxing or resizing it with learned potentials"}, "values": {"mean_charges_e": {"Eu": 2.04, "Te": 3.02, "O": -1.26}, "charges_of_unlike_sites_e": {"Te1": 2.66, "Te2": 3.4, "Te3": 3.41, "Te4": 2.62, "O1": -1.3, "O2": -1.24, "O3": -1.28, "O4": -1.24, "O5": -1.24, "O6": -1.28, "O7": -1.24, "O8": -1.3}, "mean_basin_volumes_Å3": {"Eu": 17.0, "Te": 10.7, "O": 15.5}}, "ground_state": {"method": "r²SCAN", "program": "our DFT code", "energy_above_hull_meV_per_atom": 78, "magnetic_order": "ferromagnetic", "kind_of_order_is_decided_in_this_method": false}, "notes_on_the_results": {"notes": ["The remaining notes are on the crystal's structure and ground state.", "The crystal's structure is within 0.1 Å of space group P2_12_12.", "The crystal's relaxation began in space group Pbcn with 24 atoms in the primitive cell, and didn't keep that symmetry.", "Its Eu has a moment of about 6 μB, which marks it as trivalent, or nearly so. The real trivalent ion has no moment in its ground state, since its orbital moment, which is left out here, cancels its spin. r²SCAN also puts its one empty majority-spin 4f level at or just above the Fermi level, which closes any real gap or makes it far too narrow.", "The magnetic order is undecided, since an order that lay near or below parallel spins in rougher runs has no final run on this structure.", "r²SCAN puts europium's filled 4f states too high, which often closes a gap, and then makes its magnetic order unreliable. In that functional the crystal's electrons nearly fill whole bands, so the real one may well be a semiconductor."]}, "run_times": {"this_property": ["Our DFT code, r²SCAN single point with Bader charges (24 atoms, 252 k-points, spin-polarised): 13 min on 32 vCPUs (Intel Xeon)."]}}